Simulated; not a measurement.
{"formula": "CuAlSe2", "space_group": "I-42d", "property": "point defect", "of": {"defect": "N on Se's site"}, "method": {"name": "r²SCAN supercell at one k-point, searched from several starting structures in PBEsol, corrected for its size, and set against HSE06's band edges", "program": "VASP 6.6.1, with our DFT code for the band edges and the permittivity, and pydefect 0.10.1 for the correction", "known_error": "Twenty-four acceptors' levels were 0.26 eV from measured ones on average, and mostly too deep; formation energies were 0.5 eV off for Schottky and Frenkel pairs, nearly all in halides, and a like calculation of neutral oxygen vacancies was 0.8 eV off."}, "notes": ["Charges from +1 to −1 were calculated, in a supercell of 48 atoms whose images lie 10.4 Å apart. There, at one k-point, VASP relaxed six defect structures with PBEsol, and then, with r²SCAN, the best at each charge that the defect held. A relaxation stops, often at its first step in the second functional, once it is predicted to gain under 4 meV more in the first or 8 meV in the second, and that gain is counted. One that runs out of steps may have up to 50 meV left. The size correction (after Kumagai and Oba) uses a static permittivity of 8.8 to 9.0 by axis.", "Only the nearest neighbours are listed, so longer bonds may be left out.", "The remaining notes are on the crystal's structure and ground state.", "r²SCAN puts Cu's and Ag's filled d levels too high, so such a compound's gap is typically 0.6 to 1.1 eV too narrow, and can close."], "caution": "Some of these results are doubtful; see the notes after them.", "values": {"stable_charges": null, "transition_levels": null, "formation_energy_with_fermi_level_at_valence_band_top_eV": null, "formation_energy_with_fermi_level_in_mid_gap_eV": null}, "structure": {"cell": {"a": 5.595, "c": 11.046}, "sites": [["Cu", "4a", 0, 0, 0], ["Al", "4b", 0, 0, 0.5], ["Se", "8d", 0.2526, 0.25, 0.125]], "relaxed_in": "r²SCAN", "starting_structure": "a measured one from the Crystallography Open Database"}, "ground_state": {"method": "r²SCAN", "program": "our DFT code", "energy_above_hull_meV_per_atom": 0, "magnetic_order": "none"}, "notes_on_the_results": {"notes": ["The band edges are HSE06's, by our DFT code, 2.3 eV apart. Aligned by the mean electrostatic potential, HSE06's valence-band top lies 0.70 eV below r²SCAN's, and its conduction-band bottom 0.07 eV above r²SCAN's, whose gap is 1.51 eV with the supercell's settings. Unless it is said below, a deep level stays put while those edges move, so its depth changes by that edge's shift.", "The defect's levels aren't settled, since at a charge of +1 the whole cell rearranged. Started from the same rearrangement, the perfect supercell gains nothing that matters in PBEsol, so the rearrangement is the defect's own, and reaches too far for this cell.", "The study goes on without counting those runs of the defect, so none of the numbers below is settled. That leaves no calculated state at a charge of +1, though one there may be stable. It may lie far lower, so any formation energy below may be far too high, and any charge beyond those that were calculated is a guess. As the Fermi level rises through the gap, the defect's charge goes from 0 to −1. (0/−1) lies 0.42 eV above the valence-band top and 1.85 eV below the conduction-band bottom: its hole traps itself on and around one Cu (one with 1 N and 3 Se neighbours). That comes from the closed shell's own orbital, counted from the band edge, which avoids the self-interaction that spreads such a carrier. This level moves with that edge, so HSE06's shift is no part of its depth.", "At a charge of −1, it has 2 Al at 1.83 Å and 2 Cu at 1.99 Å, where Se had 2 Al at 2.40 Å and 2 Cu at 2.42 Å, and lies 0.3 Å off the site. At a charge of 0 the defect has the trapped hole. 36% of its orbital is on one Cu, with 35% on another Cu and 7% on one N nearby. The first Cu's bond to N, of 1.99 Å, shortens by 0.03 Å, and its 3 bonds to Se, of 2.55 to 2.66 Å, change by between −0.02 and +0.04 Å.", "Formation energy, not settled: 1.54 eV with the Fermi level in mid-gap (2.26 eV at the valence-band top and 0.40 eV at the conduction-band bottom), under the conditions of growth that favour the defect most, with chemical potentials, counted from the elements at 0 K, of −1.03 eV for N and −0.35 eV for Se, in equilibrium with N₂ gas at 1000 K and 1 bar, solid AlN from the Materials Project and solid Cu₃Se₂ from the Materials Project.", "At a charge of 0 the defect can capture an electron from the conduction-band bottom, which frees 1.85 eV. Its luminescence isn't settled, since its levels aren't, so these numbers are only for information. The atoms then move, by 1.3 amu^½ Å in mass-weighted distance, and give 0.14 eV to phonons, so the emission peaks at 1.72 eV. Of that relaxation, 0.06 eV is the correction for the cell's size, mostly for the ions' polarisation beyond it. The motion and its forces are only those within the cell. They relax too little within the cell for the phonons' energy to be told from noise, but by a classical estimate the band is 0.20 eV wide at half its height at 300 K. As it came, that energy is 50 meV, for a Huang–Rhys factor of 2.8, which is only for information. The two states' parabolas cross 5.3 eV up, which is the classical barrier to capture without light. Any error in HSE06's gap passes into these energies.", "At a charge of +1 at least one starting structure didn't settle, or rearranged the whole cell, and is left out.", "These further numbers aren't settled. A state at a charge of +1 isn't counted, since the whole cell rearranged. If it is counted, then by r²SCAN's own states, at +1, 0 and −1, without the trapped one, the uncounted state at a charge of +1 misses being stable by 1.66 eV."]}, "run_times": {"this_property": ["Our DFT code, r²SCAN single point (8 atoms, 75 k-points): 9 s on 4 vCPUs (Intel Xeon).", "Our DFT code, HSE06 single point with band energies (8 atoms, 75 k-points, bands at 1 k-point): 74 s on 16 vCPUs (Intel Xeon).", "Our DFT code, r²SCAN single point with band energies (8 atoms, 147 k-points, bands at 4 k-points): 14 s on 4 vCPUs (Intel Xeon).", "Our DFT code, r²SCAN DFPT Γ-point phonons, permittivity and Born charges with their ground state (8 atoms, 5×5×5 k-mesh, 6×6×6 k-mesh for the field's response in a reduced basis): 4.8 min on 16 vCPUs (Intel Xeon).", "pydefect, finite-size charge corrections, 10 runs: 2 to 3 s each on 4 vCPUs (AMD EPYC), summing to 24 s.", "Its runs, timed or not, include those on the perfect crystal, and any on an element, but not those behind its hull of competing phases."]}}